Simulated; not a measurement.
{"formula": "RbNbO(AsO4)Cl", "space_group": "P4/nmm", "property": "band gap", "method": {"name": "HSE06, without phonons or spin–orbit coupling, but for the values that name the coupling", "program": "dft"}, "notes": ["HSE06's band edges were sought on its k-mesh, at points where the ground state's bands lie at or near their edges, and where its own levels pointed to a narrower gap. So a place that symmetry doesn't fix is usually taken from those bands, and is only rough.", "Coordinates of k are in the reciprocal axes of the conventional cell."], "structure": {"origin_choice": 2, "cell": {"a": 6.685, "c": 7.773}, "sites": [["Rb", "2a", 0.75, 0.25, 0], ["Nb", "2c", 0.25, 0.25, 0.4003], ["As", "2b", 0.75, 0.25, 0.5], ["O", "2c", 0.25, 0.25, 0.6199], ["O", "8i", 0.25, 0.5523, 0.3658], ["Cl", "2c", 0.25, 0.25, 0.0556]], "relaxed_in": "r²SCAN", "starting_structure": "a calculated one from the Materials Project"}, "values": {"band_gap_eV": 4.81, "gap_type": "indirect, but nearly direct", "valence_top_at": "near k = (0.2, 0.2, 0)", "conduction_bottom_at": "M", "least_direct_gap_eV": 4.83, "least_direct_gap_at": "M", "band_gap_with_spin_orbit_eV": 4.8}, "ground_state": {"method": "r²SCAN", "program": "dft", "energy_above_hull_meV_per_atom": 10, "band_gap_eV": 3.75, "magnetic_order": "none"}, "notes_on_the_results": {"notes": ["The gap with spin–orbit coupling is HSE06's, less the 0.01 eV that the coupling takes from the gap in r²SCAN on this structure."], "on_the_method": {"known_error": "In our tests on 35 oxides of early transition metals to which it gave over 4 eV, HSE06's gap was always wider than the measured one, mostly an edge of absorption, by 1.0 eV on average."}}, "run_times": {"this_property": ["HSE06 single point with band energies (18 atoms, 3×3×3 k-mesh, bands at 7 k-points): 24 s on 16 vCPUs (AMD EPYC).", "r²SCAN+SOC single point with band energies (18 atoms, 36 k-points, with a search for the band edges over many further k-points): 13 s on 16 vCPUs (AMD EPYC).", "Together these used 9.9 vCPU-minutes.", "Of these, the runs added for a study of the band edges with spin–orbit coupling (methods run: r²SCAN+SOC) used 3.5 vCPU-minutes.", "A calculation may also rest on runs that weren't added for it."]}}